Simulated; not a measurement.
{"formula": "MgP2O6", "space_group": "C2/c", "property": "point defect", "of": {"defect": "F on O's site", "site": ["O", "8f", 0.0289, 0.3809, 0.4033]}, "method": {"name": "r²SCAN supercell at one k-point, searched from several starting structures in PBEsol, corrected for its size, and set against HSE06's band edges", "program": "VASP 6.6.1, with our DFT code for the band edges and the permittivity, and pydefect 0.10.1 for the correction", "known_error": "Twenty donors' levels were 0.15 eV from measured ones on average, but the seven deeper than 0.1 eV were 0.4 off and the worst 1.4; formation energies were 0.5 eV off for Schottky and Frenkel pairs, nearly all in halides, and a like calculation of neutral oxygen vacancies was 0.8 eV off."}, "notes": ["The remaining notes are on the crystal's structure and ground state.", "The gap in r²SCAN is typically 20 to 30% too narrow, by our tests."], "caution": "Some of these results are doubtful; see the notes after them.", "structure": {"cell": {"a": 11.749, "b": 8.261, "c": 9.982, "beta": 119.04}, "sites": [["Mg", "4c", 0.25, 0.25, 0], ["Mg", "4e", 0, 0.5526, 0.25], ["P", "8f", 0.0088, 0.2383, 0.4768], ["P", "8f", 0.1972, 0.0096, 0.6967], ["O", "8f", 0.0289, 0.3809, 0.4033], ["O", "8f", 0.0493, 0.2588, 0.9185], ["O", "8f", 0.0759, 0.1072, 0.1517], ["O", "8f", 0.1444, 0.146, 0.5665], ["O", "8f", 0.2016, 0.4191, 0.8246], ["O", "8f", 0.2333, 0.0795, 0.8474]], "relaxed_in": "r²SCAN", "starting_structure": "a calculated one from the Materials Project"}, "values": {"host_band_gap_eV": 7.74, "stable_charges": [1, -1], "transition_levels": [{"charges": "+1/-1", "above_valence_band_eV": 4.94, "below_conduction_band_eV": 2.8}], "formation_energy_with_fermi_level_at_valence_band_top_eV": {"+1": -2.78, "0": 2.42, "-1": 7.11}, "formation_energy_with_fermi_level_in_mid_gap_eV": 1.09, "growth_for_these_energies": {"favours_the_defect": "most", "chemical_potentials_from_elements_at_0_K_eV": {"F": -3.41, "O": -3.11}, "in_equilibrium_with": ["elemental P", "solid MgF₂ from the Materials Project", "solid MgP₂O₄F₄ from our own calculations"]}, "capture_of_a_carrier": {"charge_before": -1, "captures": "hole", "zero_phonon_line_eV": 4.68, "relaxation_energy_eV": 2.06, "mean_phonon_energy_meV": 74, "huang_rhys_factor": 28.0, "classical_barrier_to_nonradiative_capture_eV": 0.83, "emission_peak_if_radiative_eV": 2.62, "emission_width_at_300_K_eV": 0.97}}, "ground_state": {"method": "r²SCAN", "program": "our DFT code", "energy_above_hull_meV_per_atom": 0, "magnetic_order": "none"}, "notes_on_the_results": {"notes": ["Charges from +1 to −1 were calculated, in a supercell of 108 atoms whose images lie 10.0 Å apart. There, at one mean-value k-point, away from Γ, VASP relaxed twelve defect structures with PBEsol, and then, with r²SCAN, the best at each charge that the defect held. A relaxation stops, often at its first step in the second functional, once it is predicted to gain under 4 meV more in the first or 8 meV in the second, and that gain is counted. One that runs out of steps may have up to 50 meV left. The size correction (after Kumagai and Oba) uses a static permittivity of 4.6 to 6.0 by axis. Of three sites it is on the one that is lowest at a charge of +1, by 0.42 and 1.42 eV in PBEsol. Its other charges were started only there, and on another site its levels may differ. Of the six sites that O has, only three were calculated.", "Aligned by the mean electrostatic potential, HSE06's valence-band top lies 0.87 eV below r²SCAN's, and its conduction-band bottom 0.35 eV above r²SCAN's, whose gap is 6.52 eV with the supercell's settings. Unless it is said below, a deep level stays put while those edges move, so its depth changes by that edge's shift.", "The level (+1/−1) takes more than one electron at once (negative U), and there the charge 0 lies 0.26 eV higher.", "At a charge of +1, it has 1 P at 1.54 Å, where O had 1 P at 1.47 Å and 1 Mg at 1.99 Å (of which 1 Mg is now 2.37 Å away). At a charge of −1, it has 1 P at 1.93 Å and 1 Mg at 1.97 Å, where O had 1 P at 1.47 Å and 1 Mg at 1.99 Å, and lies 0.9 Å off the site.", "At a charge of −1 the defect can capture a hole from the valence-band top, which frees 4.68 eV. The atoms then move, by 3.3 amu^½ Å in mass-weighted distance, and give 2.06 eV to phonons, so the emission peaks at 2.62 eV. Of that relaxation, 0.37 eV is the correction for the cell's size, mostly for the ions' polarisation beyond it. The motion and its forces are only those within the cell. By the forces that set off that motion, the phonons' mean energy is 74 meV, and so the Huang–Rhys factor is 28. That makes the band 0.92 eV wide at half its height in the cold, and 0.97 eV at 300 K. The two states' parabolas cross 0.83 eV up, which is the classical barrier to capture without light. Any error in HSE06's gap passes into these energies. This capture is at the level (0/−1), 4.68 eV above the valence-band top and 3.06 eV below the conduction-band bottom. That isn't among the levels above, since the state at a charge of 0 misses being stable by 0.26 eV where it comes nearest. In that state, with one unpaired electron and 66% of the atoms' spin on one P and one F, it has 1 P at 1.75 Å and 1 Mg at 2.08 Å, where O had 1 P at 1.47 Å and 1 Mg at 1.99 Å, and lies 0.6 Å off the site. Stiff modes rule the phonons' mean energy, so the Huang–Rhys factor is a lower bound. The hole is taken from its band's edge, though by this method it first traps itself in this crystal, by 1.04 eV, which would lower the zero-phonon line by as much. In our tests in GaN, this method's emission peaks were 0.15 to 0.9 eV too low.", "F₂ and O₂ are taken as no richer than at 1000 K and 1 bar, and all else is at 0 K. With the Fermi level less than 2.78 eV above the valence-band top, or less than 0.63 eV below the conduction-band bottom, its energy is below zero, so it would form until it had pushed the Fermi level back.", "Only the nearest neighbours are listed, so longer bonds may be left out. HSE06 often makes so wide a gap too narrow, by a few tenths of an eV or, in the widest, by over 2 eV, so levels may lie further from one edge or both than is given, and one just inside the true gap may be missed. The edges' error also passes into the formation energies of charged states, and of those with a shallow or localised carrier.", "Another form of this crystal is 2 meV per atom lower, so this one may be unstable to a distortion that this supercell can't hold."]}, "run_times": {"this_property": ["Our DFT code, r²SCAN single point (36 atoms, 30 k-points): 37 s on 4 vCPUs (AMD EPYC).", "Our DFT code, HSE06 single point with band energies (36 atoms, 16 k-points, bands at 1 k-point): 1.8 min on 16 vCPUs (AMD EPYC).", "Our DFT code, r²SCAN single point with band energies (36 atoms, 48 k-points, bands at 4 k-points): 10 s on 16 vCPUs (AMD EPYC).", "Our DFT code, r²SCAN DFPT Γ-point phonons, permittivity and Born charges with their ground state (36 atoms, 30 k-points, further k-points of its own for the field's response): 94 s on 16 vCPUs (AMD EPYC).", "pydefect, finite-size charge corrections, 12 runs: 2 to 3 s each on 4 vCPUs, summing to 30 s.", "Its runs, timed or not, include those on the perfect crystal, and any on an element, but not those behind its hull of competing phases."]}}